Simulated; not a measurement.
{"formula": "Mn2O(PO4)2", "space_group": "Pnma", "property": "magnetic ground state among collinear orders", "method": {"name": "r²SCAN+U (U = 1.7 eV on Mn)", "program": "dft", "known_error": "On oxides and halides with a U in our tests, it told rightly whether a magnet has a net moment or is an antiferromagnet in 158 of 184, missed measured ordered moments by 0.3 μB on average, and gave an order to 10 of 11 that really have none. Its competing phases and elements may have used any of our builds. Put on one zero, their energies agreed within 0.13 meV per atom in nine of ten, but about one magnetic run in fifty ended in another state."}, "notes": ["The moments are spins alone, and a site's is that within a sphere whose radius is about 0.4 of its atom's shortest bond.", "A label such as Mn1 counts that element's sites, in the structure's order.", "In our tests on oxides, the gap in r²SCAN with a U missed measured ones by 0.5 eV on average, and was about as often too wide as too narrow."], "caution": "Some of these results are doubtful; see the notes after them.", "values": {"magnetic_order": "antiferromagnetic", "kind_of_order_is_decided_in_this_method": true, "net_moment_μB_per_formula_unit": 0.0, "site_moments_μB": {"Mn1": [2.65, -2.65], "Mn2": [2.59, -2.59], "O2": [0.04, -0.04], "O3": [0.05, -0.05], "O4": [0.05, -0.05], "O5": [0.05, -0.05]}, "list_of_orders": [{"order": "the ground state's order (spins opposed in none of the Mn1–Mn1 pairs at 3.04 Å, half of the Mn1–Mn2 pairs at 3.48 Å, none at 5.45 Å and 3/4 of the Mn2–Mn2 pairs at 6.96 Å)", "energy_meV_per_magnetic_atom": -1.1}, {"order": "spins opposed in none of the Mn1–Mn1 pairs at 3.04 Å, half of the Mn1–Mn2 pairs at 3.48 Å, none at 5.45 Å and 1/4 of the Mn2–Mn2 pairs at 6.96 Å", "energy_meV_per_magnetic_atom": -0.9}, {"order": "parallel spins", "energy_meV_per_magnetic_atom": 0}, {"order": "spins opposed in all of the Mn1–Mn1 pairs at 3.04 Å, half of the Mn1–Mn2 pairs at 3.48 Å, half at 5.45 Å and all of the Mn2–Mn2 pairs at 6.96 Å", "energy_meV_per_magnetic_atom": 11.8}]}, "structure": {"cell": {"a": 13.591, "b": 6.089, "c": 7.53}, "sites": [["Mn", "4a", 0, 0, 0], ["Mn", "4c", 0.1241, 0.25, 0.3496], ["P", "4c", 0.3059, 0.25, 0.4145], ["P", "4c", 0.438, 0.25, 0.8529], ["O", "4c", 0.0109, 0.25, 0.4987], ["O", "4c", 0.0362, 0.25, 0.1446], ["O", "4c", 0.2154, 0.25, 0.5404], ["O", "4c", 0.2486, 0.25, 0.2358], ["O", "4c", 0.4956, 0.25, 0.666], ["O", "8d", 0.1312, 0.543, 0.9376], ["O", "8d", 0.1289, 0.5525, 0.3456]], "relaxed_in": "r²SCAN+U (U = 1.7 eV on Mn)", "starting_structure": "a calculated one from the Materials Project"}, "ground_state": {"method": "r²SCAN+U", "program": "dft", "energy_above_hull_meV_per_atom": 69}, "notes_on_the_results": {"notes": ["By their coarse meshes of k-points, the list's energies can be several meV off.", "Spins are parallel out to 3.04 Å, and opposed in half of the Mn1–Mn2 pairs at 3.48 Å.", "This is the lowest state found from 34 collinear starts. The list's distances and energies, per Mn, are from rougher runs with fewer k-points, on the structure relaxed from parallel spins. With the full k-points, and relaxed only where that promised a gain, this state lies 1.1 meV per Mn below parallel spins. Relaxing this order promised next to no gain, so its structure is the one to which the parallel start relaxed. The list leaves out further states, from +0.7 up."]}}